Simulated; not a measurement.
{"property": "binding energies and charge levels of a defect pair", "host": "zircon, ZrSiO₄", "formula": "ZrSiO4", "space_group": "I4_1/amd", "defect": "N on a site of O next to Y on a site of Zr", "symbol": "N_O–Y_Zr", "method": "The defects' values and the gaps are calculated by DFT, and not measured. The main ones are the hybrid HSE06's, with PBE0's and r²SCAN's beside them where those were obtained. The program is the DFT code, a plane-wave PAW code, at 420 eV, with one mean-value k-point in each supercell. In every functional the cell is held at r²SCAN's lattice, and the host's sites and the distances between them are r²SCAN's. At each charge r²SCAN relaxed many starts in the small cell (sites, bonds made or broken, spins and random moves), and the best of those in the main cell. HSE06 then relaxed the best few at the charges that might be stable, with further starts where a carrier might settle on one atom. PBE0, whose gap is wider, relaxed HSE06's lowest states again. Charged cells have Kumagai and Oba's correction (Phys. Rev. B 89, 195205), by our own code, with the static permittivity. Band edges are the perfect crystal's in the same functional, a hybrid's from a coarse mesh plus r²SCAN's change to a fine one, and they aren't shifted to the measured gap. As a check of the size, r²SCAN's lowest structures were relaxed again in the large cell. There is no spin–orbit coupling, dispersion term or vibrational energy. Each run's spin is collinear and fixed. Open shells with no net spin were tried only on dangling bonds in a covalent crystal, or where some moments had turned over by themselves. Holes on separate anions were mostly tried only with parallel spins, so their net spin is undecided.", "known_error": "Against 60 measured levels of pairs, most of them in Si and none a deep one in an oxide, this method's HSE06 missed by 0.09 eV on average and by at most 0.42, so close levels or spins may be in the wrong order, and 14 of the 60 came out metastable or at or beyond a band's edge. Against 18 measured binding energies HSE06 missed by 0.21 eV on average and by at most 0.74, nearly always binding too strongly. Other functionals' values weren't checked against measurements. Levels in wide-gap oxides and nitrides are probably less sure, since they move with the share of exact exchange. The large cell moved about 95% of r²SCAN's levels and bindings by 0.09 eV or less, though it tends to move a layered host's further. Searching 61 defects again, with three times the random moves, found a lower state in HSE06 for 5 of them, by 0.2 to 0.5 eV, and at 7 of 183 stable charges.", "definitions": "The two parts are nearest neighbours of their kinds of site, and an interstitial lies beside its partner or on an atom beside it. A binding energy is the separate parts' energy less the pair's, so it's positive where they attract. At a fixed charge the parts share it in the cheapest way that their counted states allow, which may leave a hole (h⁺) or an electron (e⁻) to the crystal. At a given Fermi level each has its own stable charge, and electrons come and go at that level. A neutral defect is the lowest of its neutral state and its charged ones with their carriers given to the crystal, at the band's edge or self-trapped. Each charge has the lowest sites, shape and spin that were found for it, so a level may join states on unlike sites. Levels are thermodynamic. Stable charges, structures and unlabelled values are HSE06's. A level at or just beyond an edge is of a localised state, and may lie inside the real gap, above all where HSE06's is too narrow. Another functional's values are for the same charges, from its own valence band, and may lie outside its own gap. They're left out where no such state was obtained in it, or its lowest isn't counted. A state isn't counted if a carrier has over 30% of its weight spread on the far half of the atoms, so shallow, hydrogen-like levels are missing, and such a donor or acceptor shows as charged across the gap. Nor is one in which the host breaks down at an extreme charge, by joining its anions with more holes than the parts bring or by further atoms leaving their sites, though most that have a milder charge's shape do count, as do most pairs with v_O at +2. Such states weren't searched in full. A state's energy is its cell's less the perfect cell's, with its electrons exchanged at the valence band's top and no reservoir for its atoms. Its nearest atoms are in Å from its middle. An atom's moment is the spin in its share of the cell, which can be a neighbour's dangling bond's. A small v is a vacancy.", "notes_with_values_in_HSE06_unless_they_name_another_method": ["Some of these results are doubtful; see the notes after them."], "band_gap_eV": {"HSE06": 6.45, "PBE0": 7.23, "r2SCAN": 5.24}, "binding_energies": {"at_fixed_charge": [{"reaction": "N_O(+5) + Y_Zr(-1) → N_O–Y_Zr(+4)", "doubt": "Undecided, since in HSE06 it would move by -0.3 eV with the rearranged states that aren't counted.", "binding_eV": {"HSE06": 1.9, "PBE0": 1.9, "r2SCAN": 1.9, "r2SCAN_in_the_large_cell": 1.7}}, {"reaction": "N_O(+2) + Y_Zr(-1) → N_O–Y_Zr(+1)", "binding_eV": {"HSE06": 0.73, "PBE0": 0.73, "r2SCAN": 0.72, "r2SCAN_in_the_large_cell": 0.72}}, {"reaction": "N_O(+1) + Y_Zr(-1) → N_O–Y_Zr(0)", "binding_eV": {"HSE06": 0.34, "PBE0": 0.36, "r2SCAN": 0.47, "r2SCAN_in_the_large_cell": 0.48}}, {"reaction": "N_O(0) + Y_Zr(-1) → N_O–Y_Zr(-1)", "binding_eV": {"HSE06": -0.18, "PBE0": -0.18, "r2SCAN": -0.19, "r2SCAN_in_the_large_cell": -0.18}}, {"reaction": "N_O(-1) + Y_Zr(-1) → N_O–Y_Zr(-2)", "binding_eV": {"HSE06": -0.67, "PBE0": -0.67, "r2SCAN": -0.66, "r2SCAN_in_the_large_cell": -0.66}}], "by_fermi_level_in_HSE06": [{"fermi_level": "the valence band's top", "reaction": "N_O(+5) + Y_Zr(+1) + 2 e⁻ → N_O–Y_Zr(+4)", "binding_eV": {"HSE06": 1.57}}, {"fermi_level": "mid-gap", "reaction": "N_O(-1) + Y_Zr(-1) → N_O–Y_Zr(-2)", "binding_eV": {"HSE06": -0.67}}, {"fermi_level": "the host's own trapped electron's", "reaction": "N_O(-1) + Y_Zr(-1) → N_O–Y_Zr(-2)", "binding_eV": {"HSE06": -0.67}}], "between_neutral_defects_in_HSE06": {"binding_eV": {"HSE06": 1.52}, "with_their_carriers_in_the_crystal": []}, "further_apart_in_r2SCAN": {"charge": -2, "about": "Some pairings beyond nearest neighbours, on the nearest pair's kinds of site, each relaxed once at its spin, with no search. A negative energy means that it's bound more strongly.", "pairings": [{"sites_apart_Å": 4.06, "energy_above_the_nearest_pair_eV": {"r2SCAN": -0.44}}, {"sites_apart_Å": 4.25, "energy_above_the_nearest_pair_eV": {"r2SCAN": -0.4}}, {"sites_apart_Å": 4.37, "energy_above_the_nearest_pair_eV": {"r2SCAN": -0.46}}, {"sites_apart_Å": 4.55, "energy_above_the_nearest_pair_eV": {"r2SCAN": -0.32}}, {"sites_apart_Å": 4.91, "energy_above_the_nearest_pair_eV": {"r2SCAN": -0.41}}, {"sites_apart_Å": 4.91, "energy_above_the_nearest_pair_eV": {"r2SCAN": -0.4}}]}}, "stable_charges_in_HSE06": [4, 1, 0, -1, -2], "charge_transition_levels": [{"transition": "(+4/+1)", "above_valence_band_eV": {"HSE06": 1.37, "PBE0": 1.75, "r2SCAN": 0.45, "r2SCAN_in_the_large_cell": 0.41}, "below_conduction_band_in_HSE06_eV": 5.08}, {"transition": "(+1/0)", "above_valence_band_eV": {"HSE06": 1.55, "PBE0": 1.93, "r2SCAN": 0.51, "r2SCAN_in_the_large_cell": 0.5}, "below_conduction_band_in_HSE06_eV": 4.9}, {"transition": "(0/-1)", "above_valence_band_eV": {"HSE06": 1.98, "PBE0": 2.37, "r2SCAN": 1.22, "r2SCAN_in_the_large_cell": 1.22}, "below_conduction_band_in_HSE06_eV": 4.47}, {"transition": "(-1/-2)", "above_valence_band_eV": {"HSE06": 2.96, "PBE0": 3.37, "r2SCAN": 2.16, "r2SCAN_in_the_large_cell": 2.17}, "below_conduction_band_in_HSE06_eV": 3.49}], "levels_of_metastable_charges_between": [{"transition": "(+4/+3)", "above_valence_band_eV": {"HSE06": 1.53, "r2SCAN": 0.63}, "below_conduction_band_in_HSE06_eV": 4.92}, {"transition": "(+3/+2)", "above_valence_band_eV": {"HSE06": 1.57, "r2SCAN": 0.57}, "below_conduction_band_in_HSE06_eV": 4.89}, {"transition": "(+2/+1)", "above_valence_band_eV": {"HSE06": 1.03, "r2SCAN": 0.15}, "below_conduction_band_in_HSE06_eV": 5.43}], "parts_alone": {"N_O": {"stable_charges_in_HSE06": [5, 4, 2, 1, 0, -1], "charge_transition_levels": [{"transition": "(+5/+4)", "above_valence_band_eV": {"HSE06": 0.81, "PBE0": 1.18, "r2SCAN": -0.11, "r2SCAN_in_the_large_cell": 0.06}, "below_conduction_band_in_HSE06_eV": 5.65}, {"transition": "(+4/+2)", "above_valence_band_eV": {"HSE06": 1.07, "PBE0": 1.46, "r2SCAN": 0.14, "r2SCAN_in_the_large_cell": 0.1}, "below_conduction_band_in_HSE06_eV": 5.38}, {"transition": "(+2/+1)", "above_valence_band_eV": {"HSE06": 1.16, "PBE0": 1.56, "r2SCAN": 0.26, "r2SCAN_in_the_large_cell": 0.26}, "below_conduction_band_in_HSE06_eV": 5.29}, {"transition": "(+1/0)", "above_valence_band_eV": {"HSE06": 1.46, "PBE0": 1.84, "r2SCAN": 0.57, "r2SCAN_in_the_large_cell": 0.56}, "below_conduction_band_in_HSE06_eV": 4.99}, {"transition": "(0/-1)", "above_valence_band_eV": {"HSE06": 2.47, "PBE0": 2.87, "r2SCAN": 1.69, "r2SCAN_in_the_large_cell": 1.69}, "below_conduction_band_in_HSE06_eV": 3.98}], "levels_of_metastable_charges_between": [{"transition": "(+4/+3)", "above_valence_band_eV": {"HSE06": 1.41, "PBE0": 1.79, "r2SCAN": 0.41, "r2SCAN_in_the_large_cell": 0.34}, "below_conduction_band_in_HSE06_eV": 5.04}, {"transition": "(+3/+2)", "above_valence_band_eV": {"HSE06": 0.74, "PBE0": 1.13, "r2SCAN": -0.13, "r2SCAN_in_the_large_cell": -0.13}, "below_conduction_band_in_HSE06_eV": 5.71}]}, "Y_Zr": {"stable_charges_in_HSE06": [1, 0, -1], "charge_transition_levels": [{"transition": "(+1/0)", "above_valence_band_eV": {"HSE06": 0.04, "PBE0": 0.41}, "below_conduction_band_in_HSE06_eV": 6.41}, {"transition": "(0/-1)", "above_valence_band_eV": {"HSE06": 0.29, "PBE0": 0.66}, "below_conduction_band_in_HSE06_eV": 6.17}]}}, "states": [{"method": "HSE06", "charge": 6, "stable_for_fermi_levels_eV": null, "net_spin_μB": 0, "structure": "One N lies between the sites, with 2 O at 1.20 to 1.30 Å and 1 Y at 2.70 Å. One Y lies on an 8-fold site of Zr, with 7 O at 2.10 to 2.58 Å and 1 N at 2.70 Å. A 3-fold site of O is empty, 1.24 Å from the N and 2.33 Å from the Y. Those two atoms are 2.70 Å apart. Of the host's other atoms, these have drawn together: Si–O from 3.31 to 1.72 Å, O–O from 2.85 to 1.45 Å and O–Si from 3.31 to 1.67 Å. Of the host's other atoms, these have drawn apart: Si–O from 1.62 to 3.00 Å, O–Zr from 2.28 to 3.20 Å, O–Zr from 2.28 to 3.33 Å and O–Zr from 2.28 to 3.10 Å.", "energy_eV": {"HSE06": 518.374}, "of_which_Kumagai_Oba_correction_eV": 3.895}, {"method": "HSE06", "charge": 5, "stable_for_fermi_levels_eV": null, "net_spin_μB": 1, "structure": "One N lies between the sites, with 2 O at 1.29 to 1.43 Å and 1 Y at 2.79 Å. One Y lies on an 8-fold site of Zr, with 7 O at 2.10 to 2.56 Å and 1 N at 2.79 Å. A 3-fold site of O is empty, 1.76 Å from the N and 2.43 Å from the Y. Those two atoms are 2.79 Å apart. Of the host's other atoms, these have drawn together: Si–O from 3.31 to 1.73 Å, O–O from 2.85 to 1.46 Å and Si–O from 3.31 to 1.71 Å. Of the host's other atoms, these have drawn apart: O–Si from 1.62 to 2.38 Å, O–Zr from 2.28 to 3.20 Å, O–Zr from 2.28 to 3.34 Å and O–Zr from 2.28 to 3.10 Å. Its largest moments, in μB, are 0.64 on N and 0.25 on O.", "energy_eV": {"HSE06": 519.656}, "of_which_Kumagai_Oba_correction_eV": 2.688}, {"method": "HSE06", "charge": 4, "stable_for_fermi_levels_eV": [0.0, 1.37], "net_spin_μB": 0, "structure": "One N lies between the sites, with 2 O at 1.19 to 1.33 Å and 1 Y at 2.96 Å. One Y lies on an 8-fold site of Zr, with 7 O at 2.11 to 2.44 Å and 1 N at 2.96 Å. A 3-fold site of O is empty, 1.90 Å from the N and 2.40 Å from the Y. Those two atoms are 2.96 Å apart. Of the host's other atoms, these have drawn together: Si–O from 3.31 to 1.73 Å and Si–O from 3.31 to 1.68 Å. Of the host's other atoms, these have drawn apart: O–Si from 1.62 to 2.53 Å, O–Zr from 2.28 to 3.27 Å and O–Zr from 2.28 to 3.11 Å.", "energy_eV": {"HSE06": 517.283}, "of_which_Kumagai_Oba_correction_eV": 1.796, "nearest_atoms": ["N 0.35 1.32 0.50", "Y -0.84 -0.76 -1.24", "O -0.46 1.39 -0.38", "O 0.48 2.49 1.11", "O -0.66 -2.81 -0.76", "O -2.96 -0.50 -1.57", "O -0.77 -1.83 -3.20", "O 1.45 -0.55 -1.40", "Zr 2.80 -0.57 0.32", "O -0.73 0.70 -3.09", "O 2.70 1.56 -0.09", "O -2.03 -0.59 0.88", "Si -1.51 -0.62 2.38", "Si -0.91 3.59 0.78", "O -0.63 0.64 2.91", "O -0.60 -1.83 2.89", "O 2.55 -1.75 2.19", "O 2.58 0.66 2.20", "O -1.99 2.64 1.43", "Si -0.75 -0.53 -4.17", "O -0.55 4.52 2.14", "O -2.58 -0.58 3.72"], "next_state_found": {"method": "HSE06", "higher_by_eV": {"HSE06": 1.31}, "net_spin_μB": 0, "structure": "One N lies between the sites, with 3 O at 1.39 to 1.45 Å and 1 Zr at 2.95 Å. One Y lies on an 8-fold site of Zr, with 7 O at 2.18 to 2.40 Å. A 3-fold site of O is empty, 1.68 Å from the N and 2.40 Å from the Y. Those two atoms are 3.59 Å apart. Of the host's other atoms, these have drawn together: Si–O from 3.31 to 1.68 Å. Of the host's other atoms, these have drawn apart: O–Zr from 2.28 to 3.33 Å."}}, {"method": "HSE06", "charge": 3, "stable_for_fermi_levels_eV": null, "net_spin_μB": 1, "structure": "One N lies between the sites, with 2 O at 1.35 to 1.38 Å. One Y lies on an 8-fold site of Zr, with 7 O at 2.19 to 2.42 Å. A 3-fold site of O is empty, 1.61 Å from the N and 2.37 Å from the Y. Those two atoms are 3.21 Å apart. Of the host's other atoms, these have drawn together: Si–O from 3.31 to 1.68 Å. Of the host's other atoms, these have drawn apart: O–Zr from 2.28 to 3.26 Å. Its largest moments, in μB, are 0.71 on N and 0.14 on O.", "energy_eV": {"HSE06": 518.813}, "of_which_Kumagai_Oba_correction_eV": 1.163}, {"method": "HSE06", "charge": 2, "stable_for_fermi_levels_eV": null, "net_spin_μB": 0, "structure": "One O lies between the sites, with 1 N at 1.21 Å, 3 Si at 2.42 to 3.12 Å, 6 O at 2.52 to 2.92 Å, 1 Y at 2.73 Å and 1 Zr at 3.13 Å. One N lies 0.67 Å from a 3-fold site of O, with 1 O at 1.21 Å, 1 Si at 1.83 Å and 1 Zr at 2.45 Å. One Y lies on an 8-fold site of Zr, with 8 O at 2.15 to 2.73 Å. A 3-fold site of O is empty, 1.18 Å from the O, 2.17 Å from the N and 2.24 Å from the Y. Of the host's other atoms, these have drawn together: Si–O from 3.31 to 1.68 Å. Of the host's other atoms, these have drawn apart: O–Zr from 2.28 to 3.26 Å.", "energy_eV": {"HSE06": 520.379}, "of_which_Kumagai_Oba_correction_eV": 0.47}, {"method": "HSE06", "charge": 1, "stable_for_fermi_levels_eV": [1.37, 1.55], "net_spin_μB": 1, "structure": "One O lies between the sites, with 1 N at 1.38 Å, 1 Si at 1.74 Å and 1 Y at 2.34 Å. One N lies 0.68 Å from a 3-fold site of O, with 1 O at 1.38 Å, 1 Si at 1.82 Å, 1 Zr at 2.41 Å and 1 Y at 2.57 Å. One Y lies on an 8-fold site of Zr, with 7 O at 2.13 to 2.41 Å and 1 N at 2.57 Å. A 3-fold site of O is empty, 1.05 Å from the O, 2.38 Å from the N and 2.32 Å from the Y. Its largest moments, in μB, are 0.73 on N and 0.13 on O.", "energy_eV": {"HSE06": 521.405}, "of_which_Kumagai_Oba_correction_eV": 0.127, "nearest_atoms": ["O 0.60 -0.20 0.31", "N -0.40 -0.72 1.11", "Y -1.23 0.51 -0.98", "Si 2.19 0.30 0.82", "Si -0.96 0.60 2.24", "O 3.07 0.38 -0.50", "O -3.29 0.36 -0.46", "O -1.04 2.65 -1.28", "O -2.33 0.43 -2.92", "O -1.09 -1.76 -1.22", "O 0.20 0.42 -2.81", "O -1.11 1.70 1.11", "Zr -1.04 -2.99 0.60", "Zr 2.29 0.39 -2.52", "O 2.43 -0.86 1.88", "O 0.21 0.56 3.33", "O 0.17 -2.90 2.55", "O 2.17 1.59 1.75", "O 1.05 -2.95 0.23", "O 2.17 2.46 -1.95", "O 2.19 -1.68 -1.96", "Si -1.04 0.42 -3.89", "O -2.24 0.34 3.17"], "next_state_found": {"method": "HSE06", "higher_by_eV": {"HSE06": 0.13}, "net_spin_μB": 1, "structure": "One N lies 0.92 Å from a 3-fold site of O, with 1 O at 1.39 Å, 1 Si at 1.80 Å and 1 Y at 2.29 Å. One Y lies on an 8-fold site of Zr, with 7 O at 2.13 to 2.50 Å and 1 N at 2.29 Å. Those two atoms are 2.29 Å apart. Its largest moments, in μB, are 0.80 on N."}}, {"method": "HSE06", "charge": 0, "stable_for_fermi_levels_eV": [1.55, 1.98], "net_spin_μB": 2, "structure": "One N lies 0.31 Å from a 3-fold site of O, with 1 Si at 1.78 Å, 1 Zr at 2.26 Å and 1 Y at 2.69 Å. One Y lies on an 8-fold site of Zr, with 7 O at 2.20 to 2.38 Å and 1 N at 2.69 Å. Those two atoms are 2.69 Å apart. Its largest moments, in μB, are 1.69 on N.", "energy_eV": {"HSE06": 522.959}, "of_which_Kumagai_Oba_correction_eV": 0, "nearest_atoms": ["N 0.00 -0.70 1.15", "Y 0.00 0.70 -1.15", "Si 0.00 0.82 2.07", "O 0.01 2.87 -1.46", "O 2.16 0.61 -0.64", "O -2.17 0.61 -0.64", "Zr 0.00 -2.82 0.39", "O 0.00 -1.56 -1.41", "O -1.26 0.66 -3.08", "O 1.26 0.65 -3.08", "O 0.00 1.89 0.91", "O -1.21 -2.67 2.35", "O 1.21 -2.67 2.35", "O 1.23 0.73 3.08", "O -1.24 0.73 3.08", "Si 0.00 0.65 -4.10"], "next_state_found": {"method": "HSE06", "higher_by_eV": {"HSE06": 0.19}, "net_spin_μB": 0, "structure": "One N lies 0.56 Å from a 3-fold site of O, with 1 O at 1.50 Å, 1 Si at 1.74 Å, 1 Zr at 2.28 Å and 1 Y at 2.40 Å. One Y lies on an 8-fold site of Zr, with 7 O at 2.15 to 2.45 Å and 1 N at 2.40 Å. Those two atoms are 2.40 Å apart."}}, {"method": "HSE06", "charge": -1, "stable_for_fermi_levels_eV": [1.98, 2.96], "net_spin_μB": 1, "structure": "One N lies on a 3-fold site of O, with 1 Si at 1.70 Å, 1 Zr at 2.15 Å and 1 Y at 2.42 Å. One Y lies on an 8-fold site of Zr, with 7 O at 2.23 to 2.42 Å and 1 N at 2.42 Å. Those two atoms are 2.42 Å apart. Its largest moments, in μB, are 0.86 on N.", "energy_eV": {"HSE06": 524.941}, "of_which_Kumagai_Oba_correction_eV": 0.13, "nearest_atoms": ["N 0.00 -0.64 1.03", "Y 0.00 0.64 -1.03", "Si 0.00 0.72 2.04", "Zr 0.00 -2.72 0.45", "O 2.19 0.64 -0.61", "O -2.19 0.64 -0.61", "O 0.00 2.85 -1.41", "O 0.00 -1.57 -1.44", "O 1.26 0.64 -3.04", "O -1.26 0.64 -3.04", "O 0.00 1.96 1.01", "O 1.23 0.71 3.10", "O -1.23 0.71 3.10", "O -1.23 -2.73 2.41", "O 1.23 -2.73 2.41"], "next_state_found": {"method": "HSE06", "higher_by_eV": {"HSE06": 0.05}, "net_spin_μB": 1, "structure": "One N lies on a 3-fold site of O, with 1 Si at 1.70 Å, 1 Zr at 2.22 Å and 1 Y at 2.28 Å. One Y lies on an 8-fold site of Zr, with 7 O at 2.21 to 2.41 Å and 1 N at 2.28 Å. Those two atoms are 2.28 Å apart. Its largest moments, in μB, are 0.86 on N."}}, {"method": "HSE06", "charge": -2, "stable_for_fermi_levels_eV": [2.96, 6.45], "net_spin_μB": 0, "structure": "One N lies on a 3-fold site of O, with 1 Si at 1.64 Å, 1 Zr at 1.96 Å and 1 Y at 2.32 Å. One Y lies on an 8-fold site of Zr, with 7 O at 2.23 to 2.43 Å and 1 N at 2.32 Å. Those two atoms are 2.32 Å apart.", "energy_eV": {"HSE06": 527.904}, "of_which_Kumagai_Oba_correction_eV": 0.51, "nearest_atoms": ["N 0.00 -0.63 0.98", "Y 0.00 0.63 -0.98", "Si 0.00 0.66 2.00", "Zr 0.00 -2.52 0.48", "O 0.00 -1.54 -1.49", "O -2.22 0.70 -0.64", "O 2.22 0.69 -0.65", "O 0.00 2.86 -1.41", "O 0.00 1.98 1.03", "O 1.27 0.66 -3.04", "O -1.27 0.66 -3.05", "O 1.22 0.71 3.11", "O -1.22 0.72 3.11", "O -1.25 -2.71 2.44", "O 1.25 -2.72 2.44"], "next_state_found": {"method": "HSE06", "higher_by_eV": {"HSE06": 0.17}, "net_spin_μB": 0, "structure": "One N lies on a 3-fold site of O, with 1 Si at 1.63 Å, 1 Zr at 2.02 Å and 1 Y at 2.19 Å. One Y lies on an 8-fold site of Zr, with 1 N at 2.19 Å and 7 O at 2.24 to 2.41 Å. Those two atoms are 2.19 Å apart."}}], "search": {"charges_tried": [-4, -3, -2, -1, 0, 1, 2, 3, 4, 5, 6, 7, 8], "r2SCAN_relaxations_in_the_small_cell": 781, "r2SCAN_relaxations_in_the_main_cell": 79, "HSE06_relaxations": 42}, "host_crystal": {"lattice": "relaxed in r²SCAN", "primitive_cell_Å": ["3.3118 3.3118 2.9941", "-3.3118 -3.3118 2.9941", "3.3118 -3.3118 -2.9941"], "atoms_Å": ["Zr 0.0000 -1.6559 0.7485", "Zr 3.3118 -1.6559 2.2456", "Si 3.3118 -1.6559 -0.7485", "Si 0.0000 -1.6559 3.7426", "O 3.3118 -2.8747 -1.8211", "O 0.0000 -0.4371 4.8152", "O 1.2188 -1.6559 2.6700", "O 2.0930 -1.6559 0.3241", "O 0.0000 -3.7489 1.1729", "O 3.3118 0.4371 1.8211", "O -1.2188 -1.6559 2.6700", "O 4.5306 -1.6559 0.3241"], "static_permittivity_in_r2SCAN_xx_yy_zz": [12.6, 12.6, 11.9], "supercells": {"small": {"atoms": 96, "nearest_image_Å": 11.1}, "main": {"atoms": 180, "nearest_image_Å": 13.8, "matrix": [[-3, -2, -2], [2, 0, -1], [0, -1, 2]], "k_point": [0.23, -0.23, -0.25]}, "large": {"atoms": 360, "nearest_image_Å": 16}}}, "notes_on_the_results": {"notes_with_values_in_HSE06_unless_they_name_another_method": ["N_O–Y_Zr(+4) fits a point charge poorly, so its correction may be off by 0.3 eV, by a rough estimate.", "N_O–Y_Zr(+1) has more of the host's atoms off their sites than at -2, so its further carriers may be held by the rearranged host as much as by the defect.", "N_O–Y_Zr(+3) has a state in which atoms of the host have joined or left their sites, which isn't counted, whether the host or a guest holds the further holes. It would lie under the less positive charges for a Fermi level below 1.90 eV.", "N_O–Y_Zr(+4) has a state in which atoms of the host have joined or left their sites, which isn't counted, whether the host or a guest holds the further holes. It would lie under the less positive charges for a Fermi level below 1.68 eV. The state that is given lies 1.06 eV above it.", "N_O–Y_Zr(+6) has a state in which atoms of the host have joined or left their sites, which isn't counted, whether the host or a guest holds the further holes. It would lie under the less positive charges for a Fermi level below 0.68 eV.", "N_O(+5) is metastable: in r²SCAN the same atoms are 1.26 eV lower as another defect, which isn't counted and wasn't itself searched. There: One N lies 0.60 Å from a 4-fold site of Si, with 2 O at 1.26 to 1.27 Å and 1 Zr at 2.84 Å. One Si lies between the sites, with 4 O at 1.59 to 1.68 Å. A 3-fold site of O is empty, 1.59 Å from the N and 3.21 Å from the Si. Those two atoms are 3.16 Å apart. Of the host's other atoms, these have drawn together: Si–O from 3.31 to 1.70 Å. Of the host's other atoms, these have drawn apart: Si–O from 1.62 to 2.77 Å and O–Zr from 2.28 to 3.14 Å.", "N_O(+5) has a charge correction of 2.9 eV, so its energy is less sure.", "N_O(+5) fits a point charge poorly, so its correction may be off by 0.2 eV, by a rough estimate.", "N_O(+3) has a state in which atoms of the host have joined or left their sites, which isn't counted, whether the host or a guest holds the further holes. It would lie under the less positive charges for a Fermi level below 1.52 eV.", "N_O(+4) has a state in which atoms of the host have joined or left their sites, which isn't counted, whether the host or a guest holds the further holes. It would lie under the less positive charges for a Fermi level below 1.59 eV. The state that is given lies 1.59 eV above it.", "N_O(+5) has a state in which atoms of the host have joined or left their sites, which isn't counted, whether the host or a guest holds the further holes. It would lie under the less positive charges for a Fermi level below 1.37 eV. The state that is given lies 1.36 eV above it.", "In HSE06 the host traps an electron by itself, 0.09 eV from the band's edge, so a further one that a defect holds no more than 0.05 eV deeper isn't counted."]}, "run_times": ["search of many r²SCAN relaxations, four at a time, in the small cell, 15 runs (96 atoms): 1,001 to 3,110 s each on 16 vCPUs (AMD EPYC).", "r²SCAN relaxation, in the main cell, 86 runs: 50 to 529 s each on 8 vCPUs (AMD EPYC, Intel Xeon).", "HSE06 band edges, in the primitive cell (12 atoms): 13 s on 32 vCPUs (AMD EPYC).", "r²SCAN band edges, in the primitive cell, 2 runs (12 atoms): 6 to 14 s each on 32 vCPUs (AMD EPYC).", "HSE06 relaxation, in the main cell, 43 runs: 6 to 28 s each on one H100.", "r²SCAN relaxation, in the large cell, 6 runs: 5 to 11 s each on one H100.", "PBE0 relaxation, in the main cell, 6 runs: 6 to 10 s each on one H100.", "PBE0 band edges, in the primitive cell (12 atoms): 22 s on 32 vCPUs (AMD EPYC)."]}